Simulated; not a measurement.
{"formula": "Zr3Zn3Ga", "space_group": "Imm2", "property": "plasma frequency and Fermi velocity", "method": {"name": "r²SCAN", "program": "The DFT code and BoltzTraP2 26.3.1", "known_error": "In our tests on 28 metals, its plasma frequencies missed the measured ones by 13% in the median and were mostly too high, most of all in the magnets Fe and FeSn, at 1.7 and 2.6 times the measured."}, "notes": ["BoltzTraP2 interpolated the bands from 14807 irreducible k-points. The sums over the Fermi surface are at 300 K, without spin–orbit coupling. The plasma frequency is Drude's, unscreened. All electrons are taken to have one mean free path λ, which isn't calculated. Correlations that make electrons heavier are left out.", "These are the figures of the magnetic order that is given, and can change much with that order."], "caution": "The crystal's structure or ground state is in some doubt; see the notes after the results.", "structure": {"cell": {"a": 3.324, "b": 4.172, "c": 18.323}, "sites": [["Zr", "2a", 0, 0, 0], ["Zr", "2a", 0, 0, 0.3981], ["Zr", "2b", 0, 0.5, 0.1998], ["Zn", "2a", 0, 0, 0.5576], ["Zn", "2a", 0, 0, 0.84], ["Zn", "2b", 0, 0.5, 0.7674], ["Ga", "2b", 0, 0.5, 0.6331]], "relaxed_in": "r²SCAN", "starting_structure": "a calculated one from the Alexandria database"}, "values": {"plasma_frequency_eV": 2.66, "rms_fermi_velocity_1e5_m_per_s": 2.76, "resistivity_times_mean_free_path_1e-16_ohm_m2": 21.6, "lowest_plasma_frequency_eV": 1.59, "highest_plasma_frequency_eV": 3.3, "resistivity_times_mean_free_path_along_best_axis_1e-16_ohm_m2": 15.6, "resistivity_times_mean_free_path_along_worst_axis_1e-16_ohm_m2": 51.6}, "ground_state": {"method": "r²SCAN", "program": "dft", "energy_above_hull_meV_per_atom": 73, "magnetic_order": "antiferromagnetic"}, "notes_on_the_results": {"notes": ["The plasma frequency is 3.30 eV along a, 2.81 along b and 1.59 along c, with a root mean square of 2.66. On their own k-mesh, these sums have 0.64 states per eV and atom at the Fermi level.", "The resistivity times λ is 15.6 × 10⁻¹⁶ Ω m² along a, 18.0 along b and 51.6 along c, with a harmonic mean of 21.6.", "The remaining notes are on the crystal's structure and ground state.", "Only some starts reach its moments, and DFT often gives such a metal moments that the real one lacks, so this one's may not be real."]}, "run_times": {"this_property": ["r²SCAN single point with band energies, 34 runs (14 atoms, 400 k-points, spin-polarised): from 2.1 min (bands at 320 k-points) to 10 min (bands at 871 k-points) on 16 vCPUs, summing to 2.1 h.", "BoltzTraP2, band interpolation and Boltzmann transport, 4 runs (14 atoms, 20 bands): from 5 s (104 irreducible k-points) to 23 s (1,806 irreducible k-points) on 4 vCPUs (AMD EPYC), summing to 40 s.", "BoltzTraP2, band interpolation and Boltzmann transport, 2 runs (14 atoms, 20 bands): 81 s (4,956 irreducible k-points) and 14 min (14,807 irreducible k-points) on 32 vCPUs.", "Together these used 42 vCPU-hours."]}}